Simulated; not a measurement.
{"formula": "C14H13NO5", "space_group": "P-1", "property": "spin–orbit splittings at the band edges", "method": {"name": "r²SCAN with spin–orbit coupling", "program": "dft", "known_error": "In our tests on 11 semiconductors with no atom heavier than tellurium, r²SCAN's split-off energies were typically 5% under the measured ones (in Carrier and Wei, arXiv:cond-mat/0403409), while its gaps are usually too narrow, and its spin splittings have had only one test against measurement (Sakano et al., arXiv:1205.3005)."}, "notes": ["The bands, and so the gap, were made self-consistent with spin–orbit coupling, with no atom moved.", "The crystal has an inversion, which with time reversal keeps every level twofold, so no band's spins are split.", "Coordinates of k are in the reciprocal axes of the conventional cell.", "The remaining notes are on the crystal's structure and ground state.", "In a crystal of molecules, the gap in r²SCAN+rVV10 was typically 35 to 45% narrower than by G₀W₀ in our tests."], "values": {"r²SCAN_gap_without_the_coupling_eV": 2.56, "r²SCAN_gap_with_the_coupling_eV": 2.56, "valence_top_at": "near k = (0.46, 0.12, −0.21)", "conduction_bottom_at": "near k = (0.12, −0.46, 0.12)", "valence_spin_splitting_meV": 0, "valence_spin_splitting_coefficient_α_eV_Å": 0, "conduction_spin_splitting_meV": 0, "conduction_spin_splitting_coefficient_α_eV_Å": 0}, "structure": {"cell": {"a": 6.89, "b": 8.633, "c": 10.363, "alpha": 100.77, "beta": 99.02, "gamma": 91.37}, "sites": [["C", "2i", 0.0143, 0.4789, 0.2399], ["C", "2i", 0.0508, 0.3917, 0.8322], ["C", "2i", 0.1284, 0.5598, 0.3771], ["C", "2i", 0.1514, 0.6232, 0.7405], ["C", "2i", 0.2389, 0.3554, 0.8598], ["C", "2i", 0.2938, 0.0188, 0.7093], ["C", "2i", 0.2988, 0.2144, 0.9226], ["C", "2i", 0.3007, 0.0119, 0.2302], ["C", "2i", 0.3397, 0.5903, 0.77], ["C", "2i", 0.3871, 0.9207, 0.6195], ["C", "2i", 0.3955, 0.456, 0.832], ["C", "2i", 0.4007, 0.1007, 0.8293], ["C", "2i", 0.3981, 0.9183, 0.1401], ["C", "2i", 0.4102, 0.09, 0.3498], ["H", "2i", 0.036, 0.6397, 0.4317], ["H", "2i", 0.0659, 0.6796, 0.1441], ["H", "2i", 0.0978, 0.2016, 0.0295], ["H", "2i", 0.1091, 0.7252, 0.6975], ["H", "2i", 0.1375, 0.0337, 0.6849], ["H", "2i", 0.1439, 0.0244, 0.2073], ["H", "2i", 0.1787, 0.4709, 0.4351], ["H", "2i", 0.2519, 0.4455, 0.1578], ["H", "2i", 0.2567, 0.6263, 0.3618], ["H", "2i", 0.307, 0.8568, 0.5257], ["H", "2i", 0.316, 0.8575, 0.0456], ["H", "2i", 0.4055, 0.2568, 1.0136], ["H", "2i", 0.4585, 0.6632, 0.7508], ["O", "2i", 0.1293, 0.162, 0.435], ["O", "2i", 0.1347, 0.1338, 0.9516], ["O", "2i", 0.1413, 0.3771, 0.1704], ["O", "2i", 0.4062, 0.2806, 0.5378], ["O", "2i", 0.4289, 0.5699, 0.1354], ["N", "2i", 0.309, 0.1845, 0.4471]], "relaxed_in": "r²SCAN+rVV10", "starting_structure": "a measured one from the Crystallography Open Database"}, "ground_state": {"method": "r²SCAN+rVV10", "program": "dft", "energy_above_hull_meV_per_atom": 333, "magnetic_order": "none"}, "notes_on_the_results": {"notes": ["Without the coupling, neither edge is a threefold level that lies clear of the other bands, so no split-off energy is given.", "The remaining notes are on the crystal's structure and ground state.", "Its volume ends 5% smaller than in the measured structure from which it began. The calculation leaves out thermal and zero-point expansion."]}, "run_times": {"this_property": ["r²SCAN single point, 2 runs (66 atoms): 11 s (18 k-points) and 12 s (72 k-points) on 16 vCPUs.", "r²SCAN single point with band energies, 3 runs (66 atoms, 18 k-points): from 9 s (bands at 30 k-points) to 18 s (bands at 73 k-points) on 16 vCPUs (AMD EPYC), summing to 41 s.", "r²SCAN+SOC single point with band energies (66 atoms, 18 k-points, with a search for the band edges over many further k-points): 19 s on 16 vCPUs (AMD EPYC).", "Together these used 22 vCPU-minutes."]}}